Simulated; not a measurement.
{"material": "amorphous Sb₃₃Ge₅Te₆₂", "family": "selector and phase-change alloys", "design": {"base": "Te", "second": "Ge", "second_percent": 5, "third": "Sb", "third_percent": 33, "fourth": null, "fourth_percent": 0}, "nominal_atomic_percent": {"Ge": 5.0, "Sb": 33.0, "Te": 62.0}, "method": "One cell of this glass, which learned potentials quenched from the melt and DFT then relaxed. One cell's values scatter about the glass's. The melts were cooled under a load, which was chosen to bring six trial glasses near their measured densities. So fast a quench leaves more disorder than a real glass has, and the composition may really crystallise or unmix. VASP then calculated the cells in r²SCAN+rVV10 at one k-point, without spin. A cell counts as relaxed if no force is over 0.15 eV/Å. A learned potential proposes how the ions follow a strain or a field, and directions in which it slides are pinned. That can leave one cell's modulus a fifth too high. The moduli are Voigt's averages, an upper bound. Neighbours are counted within 0.4 Å of the sum of their covalent radii but not across four-membered rings, and their means are over the atoms. The mean bond length averages each kind of bond's median. The formation energy is from the elements' crystals and molecules, whose runs had their own cutoff and k-meshes, with no correction. The electrons' responses are plain r²SCAN's. The spectrum is of independent electrons on a finer mesh, with the empty bands raised by HSE06's shift. Tauc's line is fitted where α is 100,000 to 400,000 per cm. The index is at 1550 nm, from that spectrum alone. The index leaves out the defects' absorption, below the Tauc gap or under 0.25 eV in r²SCAN. A nearly gapless cell's index can be a fifth from the others'.", "check_against_measurements": {"summary": "Against measurements on chalcogenide films and glasses, this method's mean error, and its root-mean-square error in a change, were: density 3% low and 4% (32 cases, and 1 with no value); Young's modulus 14% low and 20% (32 cases); index 7% high and 11% (18 cases); dielectric constant κ 4% high and 24% (8 cases, and 2 with no value); Tauc gap 22% low and 29% (27 cases). Over amorphous materials of all sorts, they were 1% high and 2% for 50 bond lengths, and 1% high and 13% for 53 coordination numbers. Between like materials the Tauc gap did no better than predicting no change. There were too few cases to judge dielectric constant κ. No formation energy or thermal conductivity was compared.", "properties": {"density": {"bar": "met", "least_change_taken_as_resolved": "10%"}, "Young's modulus": {"bar": "missed, with an error in a change of 20%, against a bar of 13% and 44% for predicting no change", "least_change_taken_as_resolved": "22%"}, "refractive index": {"bar": "missed, with an error in a change of 11%, against a bar of 3.5% and 22% for predicting no change", "least_change_taken_as_resolved": "13%"}, "mean bond length": {"bar": "missed, with an error in a change of 2.7% among films, against a bar of 2% and 22% for predicting no change", "least_change_taken_as_resolved": "4%"}, "mean coordination number": {"bar": "missed, with an error in a change of 13% (15% among films), against a bar of 10% and 69% for predicting no change", "least_change_taken_as_resolved": "17%"}}, "failed": {"Tauc gap, between like materials": "an error in a change of 29%, against a bar of 9% and 24% for predicting no change"}}, "atoms_in_the_cell": {"Ge": 5, "Sb": 34, "Te": 63}, "density_g_per_cm3": 5.736, "youngs_modulus_gpa": 20.261, "mean_coordination": 2.725, "mean_bond_length_angstrom": 2.871, "formation_energy_ev_per_atom": 0.006, "static_dielectric_constant": 45.122, "refractive_index": 4.856, "tauc_gap_ev": 0.74, "bulk_modulus_gpa": 17.426, "shear_modulus_gpa": 7.756, "electronic_dielectric_constant": 18.7, "hse06_gap_between_levels_at_gamma_ev": 0.779, "failures": [], "structure_from_the_learned_potential": {"cubic_cell_side_angstrom": 15.109, "positions_angstrom": {"Ge": [[2.532, 13.146, 7.82], [5.148, 10.241, 13.477], [6.708, 7.356, 6.249], [6.113, 2.909, 12.188], [13.894, 4.176, 3.906]], "Sb": [[4.932, 13.933, 4.716], [10.259, 7.661, 8.397], [3.791, 14.411, 11.581], [9.502, 9.648, 11.376], [11.122, 2.173, 1.162], [6.603, 3.771, 8.171], [7.643, 0.58, 1.675], [4.133, 13.398, 0.702], [9.622, 7.561, 4.19], [5.569, 6.205, 13.365], [5.533, 11.062, 9.829], [7.182, 11.15, 2.392], [13.503, 5.284, 14.903], [12.534, 9.654, 14.415], [0.511, 11.281, 0.782], [9.859, 3.144, 11.36], [11.246, 11.556, 6.749], [13.243, 2.104, 7.39], [13.358, 7.437, 11.233], [3.649, 1.831, 6.785], [3.154, 6.99, 6.766], [7.844, 15.087, 9.637], [0.421, 9.803, 7.597], [13.95, 5.99, 7.385], [0.282, 14.391, 13.626], [13.218, 14.92, 9.481], [2.72, 2.444, 14.337], [1.694, 7.742, 13.639], [0.313, 1.622, 1.612], [13.658, 12.9, 3.398], [11.164, 14.181, 12.428], [0.082, 0.591, 5.754], [6.197, 8.187, 1.737], [13.237, 7.923, 3.407]], "Te": [[4.52, 3.797, 1.346], [10.707, 13.604, 9.649], [0.062, 3.701, 8.615], [12.102, 8.523, 6.368], [14.48, 7.825, 0.783], [0.299, 6.423, 4.829], [10.201, 14.685, 0.634], [13.809, 13.012, 11.689], [13.067, 12.658, 0.54], [4.869, 0.558, 13.913], [5.392, 7.67, 8.457], [6.792, 12.472, 15.039], [11.694, 5.54, 9.598], [10.798, 9.536, 2.135], [3.867, 6.525, 0.835], [10.121, 11.521, 13.395], [1.399, 1.203, 11.89], [2.674, 12.283, 13.09], [10.893, 11.894, 3.826], [8.238, 10.836, 9.041], [7.341, 5.12, 11.086], [4.455, 0.599, 2.519], [1.346, 13.693, 2.011], [7.781, 13.761, 3.866], [9.043, 2.551, 3.12], [9.337, 2.281, 8.391], [8.473, 0.834, 12.295], [12.535, 1.851, 11.383], [3.599, 4.169, 12.289], [11.052, 14.436, 5.951], [6.14, 2.609, 5.495], [13.25, 1.148, 3.367], [8.419, 0.478, 6.166], [11.85, 9.867, 9.875], [1.434, 0.334, 8.523], [7.86, 9.523, 5.345], [7.998, 6.14, 2.345], [6.497, 13.034, 11.626], [15.081, 10.374, 3.457], [8.722, 5.702, 6.506], [0.78, 7.389, 9.161], [3.885, 8.085, 11.8], [5.172, 13.062, 7.844], [1.668, 11.417, 9.579], [1.742, 2.648, 4.797], [9.991, 3.95, 14.167], [14.979, 9.739, 12.573], [3.358, 9.645, 0.371], [11.913, 4.024, 5.891], [7.0, 3.688, 14.962], [5.431, 1.549, 9.632], [2.699, 9.695, 5.96], [1.978, 13.131, 5.269], [13.859, 12.555, 6.711], [7.291, 8.561, 14.248], [0.017, 5.393, 12.454], [4.955, 6.444, 4.583], [11.289, 7.339, 13.318], [4.527, 11.494, 3.3], [0.63, 4.489, 1.438], [13.761, 1.647, 14.431], [11.783, 5.427, 2.602], [3.607, 4.209, 8.288]]}}, "structure_relaxed_by_dft": {"cubic_cell_side_angstrom": 15.369, "positions_angstrom": {"Ge": [[2.72, 13.03, 7.772], [4.91, 10.472, 13.745], [6.648, 7.478, 6.34], [6.371, 3.132, 12.447], [13.918, 4.253, 4.203]], "Sb": [[5.013, 14.176, 4.753], [10.491, 7.885, 8.576], [3.827, 14.759, 11.796], [9.703, 9.904, 11.527], [11.275, 2.46, 1.15], [6.742, 3.655, 8.334], [7.894, 0.63, 1.669], [4.25, 13.866, 0.752], [9.619, 7.51, 4.343], [5.705, 6.43, 13.55], [5.82, 11.23, 9.963], [7.443, 11.668, 2.359], [13.859, 5.361, 15.17], [12.931, 9.712, 14.708], [0.554, 11.908, 0.443], [9.95, 2.94, 11.671], [11.612, 11.647, 6.615], [13.566, 1.908, 7.556], [13.599, 7.55, 11.475], [3.818, 1.754, 6.971], [3.106, 6.712, 7.045], [7.988, 15.173, 9.921], [15.32, 9.809, 7.876], [14.107, 5.89, 7.737], [0.402, 14.997, 13.857], [13.603, 0.129, 10.061], [2.745, 2.704, 14.518], [1.721, 7.933, 13.888], [0.479, 1.867, 1.637], [13.932, 13.141, 3.191], [11.277, 14.303, 12.645], [0.155, 0.418, 5.892], [6.157, 8.318, 1.827], [13.41, 8.036, 3.412]], "Te": [[4.542, 4.005, 1.262], [11.225, 13.97, 9.796], [0.046, 3.626, 8.78], [12.265, 8.445, 6.416], [14.767, 7.95, 0.822], [0.371, 6.486, 5.027], [10.513, 15.163, 0.652], [14.17, 13.434, 12.113], [13.239, 13.094, 0.403], [4.884, 0.728, 14.163], [5.262, 8.025, 8.446], [6.921, 13.07, 15.345], [11.847, 5.716, 9.804], [11.048, 9.494, 2.234], [3.853, 6.788, 0.91], [10.171, 11.812, 13.556], [1.441, 1.427, 11.964], [2.635, 12.71, 13.28], [11.122, 11.891, 3.751], [8.563, 11.212, 9.236], [7.249, 5.494, 11.286], [4.664, 0.664, 2.631], [1.245, 14.123, 2.104], [7.989, 14.064, 3.86], [9.216, 2.671, 3.129], [9.502, 2.07, 8.571], [8.639, 0.594, 12.615], [12.694, 2.219, 11.767], [3.852, 4.313, 12.465], [11.483, 14.526, 5.97], [6.311, 2.508, 5.717], [13.682, 1.607, 3.472], [8.945, 0.344, 6.37], [12.107, 10.002, 10.087], [1.54, 15.264, 8.54], [7.86, 9.568, 5.317], [7.869, 6.193, 2.467], [6.456, 13.261, 11.837], [15.316, 10.662, 2.958], [8.723, 5.862, 6.694], [0.637, 7.319, 9.454], [3.899, 8.379, 12.055], [5.377, 13.045, 7.855], [1.943, 11.148, 9.403], [1.883, 2.483, 5.012], [10.054, 4.085, 14.263], [15.222, 9.885, 12.8], [3.169, 9.874, 0.434], [12.062, 3.828, 6.14], [7.043, 3.938, 15.172], [5.639, 1.438, 9.839], [1.628, 9.059, 5.68], [2.166, 12.971, 5.25], [14.325, 12.371, 6.441], [7.2, 8.94, 14.631], [0.026, 5.545, 12.741], [4.861, 6.384, 4.796], [11.556, 7.494, 13.617], [4.719, 11.788, 3.269], [0.692, 4.744, 1.494], [14.05, 1.854, 14.813], [12.014, 5.554, 2.769], [3.8, 4.136, 8.552]]}}, "run_times": ["melt and quench on a learned NEP in LAMMPS, and an anneal on PET-MAD-S 1.6, 6 runs (98 to 102 atoms): 920 to 996 s each on 4 vCPUs (Intel Xeon).", "r²SCAN+rVV10 relaxation in VASP, 6 runs (98 to 102 atoms): 583 to 1,821 s each on 16 vCPUs (AMD EPYC, Intel Xeon).", "r²SCAN response to a field in VASP, 3 runs (98 to 102 atoms): 1,963 to 6,406 s each on 16 vCPUs (AMD EPYC, Intel Xeon).", "r²SCAN+rVV10 force constants in VASP, 3 runs (98 to 102 atoms): 505 to 603 s each on 16 vCPUs (AMD EPYC, Intel Xeon).", "r²SCAN+rVV10 elastic constants in VASP, 6 runs (98 to 102 atoms): 1,008 to 2,151 s each on 16 vCPUs (AMD EPYC, Intel Xeon).", "HSE06 levels in VASP, 4 runs (98 to 102 atoms): 163 to 291 s each on 16 vCPUs (AMD EPYC, Intel Xeon).", "r²SCAN optical spectrum in VASP, 4 runs (98 to 102 atoms): 449 to 833 s each on 16 vCPUs (AMD EPYC, Intel Xeon).", "r²SCAN response to a field in VASP, with no result: 172 s on 16 vCPUs (Intel Xeon)."]}